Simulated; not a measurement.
{"formula": "VNi3", "space_group": "I4/mmm", "property": "shifts of the vibrations at Γ with pressure", "method": {"name": "harmonic modes at Γ, from force constants by perturbation theory in r²SCAN, in cells with 2% less and more volume, with the shape and atoms relaxed", "program": "The DFT code, with our own scripts for the modes and their slopes", "known_error": "In our only test on a metal, Sb, the slope was nearly twice the measured one, while in 14 insulators without moments, half of 62 measured slopes, all under 10 cm⁻¹ per GPa, were met within 0.4."}, "notes": ["A Grüneisen parameter is −d ln ν/d ln V, and a slope is that times the frequency over the bulk modulus, both at zero pressure and 0 K.", "In our tests, two codes' Grüneisen parameters differed by up to 0.15 for lines above 170 cm⁻¹, and mostly by up to 0.4 for those from 90 to 150, and none under 90 was compared.", "The k-points can move a metal's low modes far: in our tests a denser mesh raised one by half in one metal, and made a large imaginary one real in another."], "caution": "Some of these results are doubtful; see the notes after them.", "structure": {"cell": {"a": 3.49, "c": 7.131}, "sites": [["V", "2a", 0, 0, 0], ["Ni", "2b", 0, 0, 0.5], ["Ni", "4d", 0, 0.5, 0.25]], "relaxed_in": "r²SCAN", "starting_structure": "a measured one from the Crystallography Open Database"}, "values": {"highest_mode_slope_cm-1_per_GPa": 2.3, "highest_mode_gruneisen_parameter": 1.96, "least_gruneisen_parameter_of_modes_from_50_cm-1": 1.84, "modes": [{"frequency_cm-1": 214, "symmetry": "Eu", "allowed_in": "infrared", "gruneisen_parameter": 2.43, "slope_cm-1_per_GPa": 2.2, "kinetic_energy_and_motion": "Ni 95%"}, {"frequency_cm-1": 217, "symmetry": "B1g", "allowed_in": "Raman", "gruneisen_parameter": 1.96, "slope_cm-1_per_GPa": 1.8, "kinetic_energy_and_motion": "Ni 100%"}, {"frequency_cm-1": 225, "symmetry": "A2u", "allowed_in": "infrared", "gruneisen_parameter": 1.84, "slope_cm-1_per_GPa": 1.7, "kinetic_energy_and_motion": "V 62%, Ni 38%"}, {"frequency_cm-1": 236, "symmetry": "Eu", "allowed_in": "infrared", "gruneisen_parameter": 2.05, "slope_cm-1_per_GPa": 2.0, "kinetic_energy_and_motion": "V 73%, Ni 27%"}, {"frequency_cm-1": 268, "symmetry": "A2u", "allowed_in": "infrared", "gruneisen_parameter": 2.53, "slope_cm-1_per_GPa": 2.8, "kinetic_energy_and_motion": "Ni 84%, V 16%"}, {"frequency_cm-1": 278, "symmetry": "Eg", "allowed_in": "Raman", "gruneisen_parameter": 1.96, "slope_cm-1_per_GPa": 2.3, "kinetic_energy_and_motion": "Ni 100%"}], "bulk_modulus_GPa": 241, "percent_change_of_axes_for_1_percent_of_volume": {"a": 0.34, "c": 0.33}}, "ground_state": {"method": "r²SCAN", "program": "dft", "energy_above_hull_meV_per_atom": 0, "magnetic_order": "none"}, "notes_on_the_results": {"notes": ["If it's really a metal, free electrons largely hide the infrared lines.", "A separate calculation of its harmonic spectrum, by frozen waves, found no imaginary mode at its own wavevectors."]}, "run_times": {"this_property": ["r²SCAN relaxation in a fixed cell, 5 runs (4 atoms, 4,800 k-points, 1 step): 7 to 23 s each on 16 vCPUs, summing to 64 s.", "r²SCAN DFPT Γ-point phonons with their ground state, 3 runs (4 atoms, 4,800 k-points): 2.9 to 11 min each on 16 vCPUs, summing to 18 min.", "Together these used 5.0 vCPU-hours."]}}